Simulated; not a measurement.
{"title": "Hf dissolved in Mo", "series": ["Guests in Mo, on the host's site", "Hf in elemental metals, on the host's site"], "method": "Plane-wave PAW DFT in our DFT code, in a neutral periodic cell of the ideal crystal, of fixed size, at 0 K, with no zero-point energy or spin–orbit coupling. The learned potential PET-OMat-S 1.0 proposed starting structures, and gives none of the values. r²SCAN relaxed them with quicker settings: a 2×2×2 k-mesh, a smearing of 0.2 eV, coarser grids, larger cores for a host's late metals, and plane waves that fade out around 390 eV. r²SCAN's energies are single points at those structures, on a 5×5×5 mesh (interpolated from a coarser one) with that cutoff at 450 eV and a search for lower electronic and magnetic states, and are extrapolated from a smearing of 0.1 eV to none. PBEsol, RPBE and optB86b-vdW gave single points on the coarse mesh, with spin only where r²SCAN has moments and with those structures stretched to each one's own lattice, and take r²SCAN's correction for the mesh.", "definitions": "A solution energy is that of putting one guest atom in the crystal, and is positive where that costs energy. The guest comes from hexagonal close-packed Hf. A removed host atom joins the host. A relaxation volume is by how much the defect would swell a free crystal, from the cell's pressure. The strain energy is roughly what that swelling would take off the solution energy, and hasn't been taken off. A route's highest saddle includes the making of any vacancy, and so is its activation energy in equilibrium, along its easiest direction. Routes and sites that aren't listed aren't compared, and may be lower.", "known_errors": "These solution energies haven't been checked against measurements. In metals, solutes' activation energies by vacancies were on average 6% off the measured ones, and their differences 74%. That misses our mark for the differences. In tests, a final mesh 1.6 times as dense moved 9 solution energies by 0.03 eV on average (0.9% of their size, and 0.06 eV at most). Cells of twice the size moved 15 solution energies by 0.05 eV on average (1.4% of their size, and 0.19 eV at most). VASP in our DFT code's place moved 9 solution energies by 0.01 eV on average (0.3% of their size, and 0.03 eV at most).", "host": {"name": "Mo", "structure": "body-centred cubic", "space_group": "Im-3m (229)", "r²SCAN lattice constants, Å": [3.151, 3.151, 3.151], "r²SCAN bulk modulus, GPa": 273, "supercell": "108 sites, at least 13.37 Å from their images"}, "sites": {"on the Mo site": {"solution energy, eV": {"r²SCAN": -0.4, "PBEsol": -0.41, "RPBE": -0.32, "optB86b-vdW": -0.43}, "agreement": "r²SCAN, PBEsol, RPBE and optB86b-vdW put it from -0.43 to -0.32 eV, a spread of 27% of r²SCAN's value.", "in r²SCAN": {"guest's nearest atoms' distances, Å": {"Mo": [2.78, 2.78, 2.78, 2.78, 2.78, 2.78, 2.78, 2.78, 3.16, 3.16, 3.16, 3.16, 3.16, 3.16]}, "guest's Bader charge, e": 1.18, "guest's Bader volume, Å³": 13.0, "guest's moment, μB": 0.0, "relaxation volume, Å³": 4.0, "those distances in the perfect crystal, Å": {"Mo": [2.73, 2.73, 2.73, 2.73, 2.73, 2.73, 2.73, 2.73, 3.15, 3.15, 3.15, 3.15, 3.15, 3.15]}, "guest's distance from the site, Å": 0.0, "largest move of a host atom, Å": 0.05, "strain energy of the fixed cell, eV": 0.01, "atoms around the guest (x y z from it, Å)": "Mo 1.60 -1.60 1.60; Mo 1.60 1.60 1.60; Mo 1.60 -1.60 -1.60; Mo -1.60 1.60 -1.60; Mo 1.60 1.60 -1.60; Mo -1.60 -1.60 1.60; Mo -1.60 1.60 1.60; Mo -1.60 -1.60 -1.60; Mo 0.00 0.00 3.16; Mo 3.16 0.00 0.00; Mo 0.00 0.00 -3.16; Mo -3.16 0.00 0.00; Mo 0.00 3.16 0.00; Mo 0.00 -3.16 0.00"}}}, "compared": {"each route's highest saddle over the guest on its lowest site, eV": {"by vacancies": {"r²SCAN": 4.44, "PBEsol": 4.22, "RPBE": 3.96, "optB86b-vdW": 4.08}}}, "run_times": ["r²SCAN relaxation of the perfect supercell, in our DFT code (108 atoms): 127 s on 16 vCPUs (AMD EPYC).", "r²SCAN single points at the full cutoff, on the fine mesh with a search for lower electronic states, and on the coarse mesh, in our DFT code (108 atoms): 882 s on 16 vCPUs (AMD EPYC).", "single points in PBEsol, RPBE, optB86b-vdW, in our DFT code, 2 runs (108 atoms): 174 to 286 s each on 8 vCPUs (AMD EPYC).", "relaxations of a reference crystal or molecule in each functional, in our DFT code, 4 runs (1 to 2 atoms): 5 to 24 s each on 8 vCPUs (AMD EPYC).", "a search for single sites' forms with the learned potential PET-OMat-S 1.0, which only proposes structures (108 atoms): 40 s on 4 vCPUs (AMD EPYC).", "r²SCAN relaxations of one site, in our DFT code (108 atoms): 357 s on 8 vCPUs (Intel Xeon).", "r²SCAN single points at the full cutoff, on the fine mesh with a search for lower electronic states, and on the coarse mesh, in our DFT code (108 atoms): 1,207 s on 32 vCPUs (AMD EPYC 9755)."]}